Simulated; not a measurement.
{"formula": "SrSeF6", "space_group": "R-3m", "property": "refractive index and optical absorption", "method": {"name": "r²SCAN by independent particles, moved to HSE06's gap, without excitons, local fields, phonons or spin–orbit coupling", "program": "dft", "known_error": "In our tests on 54 crystals with direct gaps over 1.2 eV, it missed the refractive index measured below the gap by 3% on average, while Abbe numbers were about a quarter too high, and absorption near the edge was often only half the measured."}, "notes": ["The onsets rest on HSE06's gap, which is too narrow in such halides, and leave out excitons, which lower a real edge and so take back part of that error. In our tests on five, that gap lay from 1.5 eV under the measured edge of absorption to 0.3 above it.", "Coordinates of k are in the reciprocal axes of the conventional cell.", "The remaining notes are on the crystal's structure and ground state.", "The gap of a halide in r²SCAN is typically 25 to 35% too narrow, by our tests."], "caution": "Some of these results are doubtful; see the notes after them.", "structure": {"cell": {"a": 7.254, "c": 7.093}, "sites": [["Sr", "3a", 0, 0, 0], ["Se", "3b", 0, 0, 0.5], ["F", "18h", 0.1203, 0.8797, 0.6714]], "relaxed_in": "r²SCAN", "starting_structure": "a calculated one from the Alexandria database"}, "values": {"refractive_index_at_long_wavelengths": 1.72, "electronic_permittivity": 2.97, "refractive_index_at_589_nm": 1.76, "refractive_index_at_589_nm_by_polarisation": {"across c": 1.74, "along c": 1.79}, "birefringence_at_long_wavelengths": 0.052, "birefringence_at_589_nm": 0.05, "abbe_number": 30, "onset_of_direct_absorption_at_1_per_μm_eV": 5.38, "onset_above_band_gap_eV": 0.09, "onset_of_direct_absorption_at_10_per_μm_eV": 5.41, "direct_absorption_at_589_nm_per_μm": 0, "efficiency_of_an_ideal_solar_cell_0.5_μm_thick_by_direct_absorption_percent": 0.0}, "ground_state": {"method": "r²SCAN", "program": "dft", "energy_above_hull_meV_per_atom": 93, "magnetic_order": "none"}, "notes_on_the_results": {"notes": ["Every transition is moved up by 0.99 eV, which makes the least direct gap 5.38 eV, as in HSE06. The band gap in HSE06 is 5.29 eV, and without phonons nothing is absorbed between the two.", "The transition across r²SCAN's least direct gap, at a point near k = (0, 0, 0.75), is allowed: its Kane energy 2|p|²/m is 2.66 eV, as a mean over polarisations (4.0 across c and 0.00 along c). That is summed over the 2 transitions within about 0.03 eV of the lowest.", "Some polarisation reaches 1 per μm at 5.38 eV, and at 5.48 eV all of them do, a spread of 0.11 eV. By axis, it is first reached at 5.38 eV across c and 5.48 eV along c.", "Up to 12 eV, the mean ε₂, smoothed, has peaks of 4.8 at 5.8 eV, 3.8 at 9.5 eV and 3.2 at 10.6 eV.", "Spin–orbit coupling, which is left out, narrows the band gap by 0.09 eV, and may move the onsets by as much.", "The remaining notes are on the crystal's structure and ground state.", "The crystal's relaxation began in space group C2/m with 8 atoms in the primitive cell, and ended within 0.03 Å of the higher symmetry of space group R-3m."]}, "run_times": {"this_property": ["HSE06 single point with band energies (8 atoms, 48 k-points, bands at 5 k-points): 13 s on 16 vCPUs (AMD EPYC).", "r²SCAN single point with independent-particle optics, 2 runs (8 atoms, 160 k-points): 10 s (1 k-point for the optics, 20 empty bands) and 3.3 min (30 empty bands) on 4 vCPUs (AMD EPYC).", "Together these used 17 vCPU-minutes."]}}